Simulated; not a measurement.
{"formula": "La2Zn3Si", "space_group": "Fmmm", "property": "plasma frequency and Fermi velocity", "method": {"name": "r²SCAN", "program": "The DFT code and BoltzTraP2 26.3.1", "known_error": "In our tests on 28 metals, its plasma frequencies missed the measured ones by 13% in the median and were mostly too high, most of all in the magnets Fe and FeSn, at 1.7 and 2.6 times the measured."}, "notes": ["BoltzTraP2 interpolated the bands from 2357 irreducible k-points. The sums over the Fermi surface are at 300 K, without spin–orbit coupling. The plasma frequency is Drude's, unscreened. All electrons are taken to have one mean free path λ, which isn't calculated. Correlations that make electrons heavier are left out.", "These are the figures of the magnetic order that is given, and can change much with that order."], "caution": "The crystal's structure or ground state is in some doubt; see the notes after the results.", "values": {"plasma_frequency_eV": 2.46, "rms_fermi_velocity_1e5_m_per_s": 2.92, "resistivity_times_mean_free_path_1e-16_ohm_m2": 26.2, "lowest_plasma_frequency_eV": 2.05, "highest_plasma_frequency_eV": 2.65, "resistivity_times_mean_free_path_along_best_axis_1e-16_ohm_m2": 21.2, "resistivity_times_mean_free_path_along_worst_axis_1e-16_ohm_m2": 36.6, "spin_polarisation_of_current_percent": 29}, "structure": {"cell": {"a": 8.11, "b": 8.834, "c": 15.235}, "sites": [["La", "8f", 0.25, 0.25, 0.25], ["La", "8g", 0.2436, 0, 0], ["Zn", "8i", 0, 0, 0.1689], ["Zn", "16m", 0, 0.2452, 0.4163], ["Si", "8i", 0, 0, 0.3338]], "relaxed_in": "r²SCAN", "starting_structure": "a calculated one from the Alexandria database"}, "ground_state": {"method": "r²SCAN", "program": "dft", "energy_above_hull_meV_per_atom": 26, "magnetic_order": "ferromagnetic"}, "notes_on_the_results": {"notes": ["The plasma frequency is 2.65 eV along a, 2.63 along b and 2.05 along c, with a root mean square of 2.46.", "The resistivity times λ is 21.2 × 10⁻¹⁶ Ω m² along a, 24.9 along b and 36.6 along c, with a harmonic mean of 26.2.", "The mean plasma frequency is 1.98 eV for the majority spin and 1.46 eV for the minority spin, which add in squares. In these sums the two spins have 0.41 and 0.21 states per eV and atom, with root-mean-square velocities of 2.88 and 3.00 × 10⁵ m/s. With one relaxation time, the current's spin polarisation is 29%, in favour of the majority spin.", "The remaining notes are on the crystal's structure and ground state.", "DFT often gives a metal weak moments that the real one lacks, so this one's may not be real."]}, "run_times": {"this_property": ["r²SCAN single point with band energies, 11 runs (12 atoms, 360 k-points, spin-polarised): from 29 s (bands at 56 k-points) to 1.8 min (bands at 786 k-points) on 16 vCPUs (AMD EPYC), summing to 12 min.", "BoltzTraP2, band interpolation and Boltzmann transport, 5 runs (12 atoms, 14 bands): from 3 s (56 irreducible k-points) to 31 s (2,357 irreducible k-points) on 4 vCPUs (AMD EPYC), summing to 50 s.", "Together these used 3.3 vCPU-hours."]}}